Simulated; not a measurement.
{"formula": "GaNb2Te4", "space_group": "C2/m", "property": "electric field gradients and quadrupole couplings", "method": {"name": "r²SCAN+rVV10", "program": "dft", "known_error": "In our tests on 74 crystals, 83 quadrupole couplings of various elements lay typically 10% from the measured ones, and within 25% four times in five, though small ones can be far off."}, "notes": ["The gradients are for atoms at rest. Vzz is the tensor's principal value of largest size. A coupling is the size of eQVzz/h, for the isotope's tabulated quadrupole moment Q (Stone, IAEA, INDC(NDS)-0833, 2021). A site's number counts its element's sites in the structure's order.", "Spin–orbit coupling is left out, which can move the gradients at and beside Te. In our tests it moved some heavy elements' by next to nothing, and Bi's in Bi₂Se₃ by over half."], "caution": "Some of these results are doubtful; see the notes after them.", "structure": {"cell": {"a": 15.955, "b": 3.619, "c": 6.675, "beta": 108}, "sites": [["Ga", "2a", 0, 0, 0], ["Nb", "4i", 0.2568, 0, 0.3239], ["Te", "4i", 0.1126, 0, 0.4693], ["Te", "4i", 0.3456, 0, 0.9978]], "relaxed_in": "r²SCAN+rVV10", "starting_structure": "a calculated one from the Alexandria database"}, "values": {"sites": {"Ga": {"Vzz_1e21_V_per_m2": 1.92, "asymmetry": 0.26, "Vzz_axis": "at 86° to its shortest bond (to Te)", "isotope": "69Ga", "quadrupole_coupling_size_MHz": 7.95, "highest_NQR_line_MHz": 4.02}, "Nb": {"Vzz_1e21_V_per_m2": 3.6, "asymmetry": 0.67, "isotope": "93Nb", "quadrupole_coupling_size_MHz": 27.8, "highest_NQR_line_MHz": 4.47}, "Te1": {"Vzz_1e21_V_per_m2": -10.6, "asymmetry": 0.24}, "Te2": {"Vzz_1e21_V_per_m2": -15.9, "asymmetry": 0.14}}}, "ground_state": {"method": "r²SCAN+rVV10", "program": "dft", "energy_above_hull_meV_per_atom": 118, "magnetic_order": "none"}, "notes_on_the_results": {"notes": ["By Löwdin's projections, Ga's p orbital along the axis of Vzz holds 0.47 electrons, and the two across it 0.49 each on average. These counts move charge from anions to cations, so they compare only between sites with like neighbours, and to about 0.03 electron. In our tests an imbalance of under 0.2 electron followed the gradient poorly.", "At Nb, Te1 and Te2, a coarser mesh of k-points may change the gradient by up to a quarter, or by 0.04 × 10²¹ V/m² where it is small.", "The remaining notes are on the crystal's structure and ground state.", "The crystal lies 118 meV per atom above another structure of this formula, one built by analogy with a form of GeNb₂Te₄, in space group P2_1/c."]}, "run_times": {"this_property": ["r²SCAN+rVV10 single point with electric field gradients, 2 runs (7 atoms): 27 s (1,080 k-points) and 60 s (2,304 k-points) on 16 vCPUs (Intel Xeon).", "r²SCAN+rVV10 single point (7 atoms, 588 k-points): 23 s on 16 vCPUs (Intel Xeon).", "Together these used 29 vCPU-minutes."]}}